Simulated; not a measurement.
{"formula": "AgI", "space_group": "P6_3mc", "property": "a calculation that gave no result", "of": "the paramagnet's gap, local moments and mass enhancement, from its d electrons' repulsion", "method": {"name": "DFT+DMFT, starting from the crystal as relaxed in r²SCAN+rVV10", "program": "Quantum ESPRESSO 7.5", "settings": {"double_counting": "following", "bands": "pbesol", "kelvin": 600, "anion_u": true}, "in_general": "Dynamical mean-field theory solves open d shells' density–density repulsion by quantum Monte Carlo, without magnetic order, spin–orbit coupling or correlations between atoms. It starts from DFT, with a fixed U lowering anions' p levels. U is from linear response (±0.5 eV), and J 70% of the atom's. Gaps are mostly within 1 eV of measurement (Fe₂O₃'s is nearly doubled), γ within about threefold. Some Mott insulators stay metallic. This calculation starts from PBEsol's bands. In our tests its gaps on r²SCAN's and PBEsol's bands differed by up to about 0.8 eV, either way. On r²SCAN's its γ was lower in 9 of 10 metals, typically by 15%, and so further below measurement in 8. On r²SCAN's bands over a third of the high-spin oxides of Mn, Fe and Co didn't settle, and so got no values. On PBEsol's, the fluoride MnF₂'s gap is 2 to 4 eV too narrow. Quantum ESPRESSO gives the bands and U. TRIQS gives the orbitals and lattice sums, and w2dynamics the Monte Carlo, which TRIQS repeats. Our own scripts run the loop, fit the self-energy, and derive gaps, masses and γ."}, "notes": ["Its times may leave out other runs that it had begun."], "structure": {"cell": {"a": 4.605, "c": 7.538}, "sites": [["Ag", "2b", "1/3", "2/3", 0], ["I", "2b", "1/3", "2/3", 0.3742]], "relaxed_in": "r²SCAN+rVV10", "starting_structure": "a measured one from the Crystallography Open Database"}, "notes_on_the_results": {"notes": ["In PBEsol without spin, the d shell of Ag has under 0.25 states in the nearest 1.5 eV of the filled bands or of the empty ones. That is this method's cut-off, so it finds no open shell to correlate."]}, "run_times": {"this_calculation": ["Quantum ESPRESSO, PBEsol ground state with its orbital projections (4 atoms): 8 s on 16 vCPUs (AMD EPYC)."]}}